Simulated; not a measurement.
{"formula": "Mg2NiO4", "space_group": "Imma", "property": "orbital make-up of the electronic states", "method": {"name": "r²SCAN+U (U = 2.4 eV on Ni), with Löwdin's projections of the states", "program": "our DFT code", "known_error": "In our tests on eleven compounds of Cr to Ni, VASP's U, which acts on other orbitals than our DFT code's, gave the d states 1 to 9 points more of the valence edge, in one made the lowest empty state another band's, and moved the d states' centre up by up to 0.4 eV and the anion's p down by up to 0.6 in the five where those were compared, while another choice of orbitals often changes a share by 10 to 60% of itself."}, "notes": ["Our DFT code projects the states on free atoms' orbitals, made orthogonal by Löwdin's method, and our own script averages over energy, so counts and shares are approximate.", "A shell's centre is the mean energy of the middle 80% of its filled states, over all its element's atoms, and its marks are the means around their 10% and 90% points. Its count includes its share of the bonds, so a formally empty shell has one too.", "What a shell has below the lowest energy that is counted, as in the 2s bands of N, O and F, is left out, so its count can be short.", "Energies are from the valence-band top, and states are counted down to −12 eV. A shell may have gaps between its marks, so its centre is a mean and needn't be a level. Weight in a distant band can pull a mark far out, and the centre too.", "The U lowers the filled states of the shell that it acts on and raises the empty ones, so these figures depend on its size.", "The shares of the highest filled and the lowest empty state are means over any states that are degenerate with them. Those within 0.3 eV can differ, since a flatter band nearby can outweigh that state.", "The rest of the states lies in shells that aren't named, such as most elements' outer s, or in no orbital, as between the atoms. Most metals' empty p shells aren't projected on, so their neighbours' counts and shares take in part of that weight.", "The remaining notes are on the crystal's structure and ground state.", "In a compound of low-spin Fe, Co or Ni without moments, the gap in r²SCAN+U can be too wide as well as too narrow."], "values": {"filled_shells": {"Ni 3d": {"electrons_per_atom": 7.9, "centre_eV": -3.97, "lower_mark_eV": -5.6, "upper_mark_eV": -1.8}, "O 2p": {"electrons_per_atom": 5.2, "centre_eV": -2.53, "lower_mark_eV": -5.2, "upper_mark_eV": -0.5}}, "shares_within_0.3_eV_of_the_valence_band_top_percent": {"O 2p": 91, "Ni 3d": 7, "the rest": 1}, "shares_within_0.3_eV_of_the_conduction_band_bottom_percent": {"Ni 3d": 53, "O 2p": 39, "the rest": 8}, "shares_of_the_highest_filled_state_percent": {"O 2p": 89, "Ni 3d": 10, "the rest": 1}, "shares_of_the_lowest_empty_state_percent": {"Ni 3d": 55, "O 2p": 35, "the rest": 10}}, "structure": {"cell": {"a": 5.778, "b": 5.806, "c": 8.367}, "sites": [["Mg", "4a", 0, 0, 0], ["Mg", "4e", 0, 0.25, 0.6069], ["Ni", "4c", 0.25, 0.25, 0.25], ["O", "8h", 0, 0.0339, 0.2494], ["O", "8i", 0.2349, 0.25, 0.0271]], "relaxed_in": "r²SCAN+U (U = 2.4 eV on Ni)", "starting_structure": "a guess, made by putting other elements into another crystal's structure, and relaxing or resizing it with learned potentials"}, "ground_state": {"method": "r²SCAN+U", "program": "our DFT code", "energy_above_hull_meV_per_atom": 95, "magnetic_order": "none"}, "run_times": {"this_property": ["Our DFT code, r²SCAN+U single point with density of states (14 atoms, 7×7×7 k-mesh, 13×13×13 k-mesh for the density of states): 22 s on 16 vCPUs (AMD EPYC)."]}}